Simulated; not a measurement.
{"formula": "Nb2Ni2Sn", "space_group": "P4_2/mnm", "property": "Mössbauer parameters", "of": {"nucleus": "119Sn"}, "method": {"name": "r²SCAN", "program": "dft", "known_error": "In our tests its isomer shifts missed 27 measured ones by 0.12 mm/s on average, and its splittings were typically a quarter off, and too large for tin(II)."}, "notes": ["The parameters are for atoms at rest. Velocities are for the γ ray of 23.87 keV. The splitting has the sign of eQVzz, for the excited level's tabulated quadrupole moment Q of −132 mb (Stone, IAEA, INDC(NDS)-0833, 2021).", "The hyperfine field rests on the calculated magnetic order, leaves out its orbital and dipolar parts, and isn't given as a value. At Sb in Pd₂MnSb it was 15% too large (Phys. Rev. C 13, OSTI 7362589).", "The isomer shift is against CaSnO₃ or SnO₂, from the density at the nucleus by a straight line that is fitted to the measured shifts of 27 sites. How well it ranks similar crystals hasn't been tested.", "Spin–orbit coupling is left out, which can move the gradients at and beside Sn. In our tests it moved some heavy elements' by next to nothing, and Bi's in Bi₂Se₃ by over half.", "The gradients are those of the magnetic state, whose order, uneven filling of the orbitals or slight distortion can give a site a gradient or an asymmetry that the structure's symmetry forbids."], "caution": "The crystal's structure or ground state is in some doubt; see the notes after the results.", "structure": {"cell": {"a": 6.842, "c": 6.54}, "sites": [["Nb", "4f", 0.1413, 0.1413, 0], ["Nb", "4g", 0.3032, 0.6968, 0], ["Ni", "8j", 0.3739, 0.3739, 0.1937], ["Sn", "4d", 0, 0.5, 0.25]], "relaxed_in": "r²SCAN", "starting_structure": "a guess, made by putting other elements into another crystal's structure, and relaxing or resizing it with learned potentials"}, "values": {"sites": {"Sn": {"isomer_shift_mm_per_s": 1.42, "quadrupole_splitting_mm_per_s": -0.97, "Vzz_1e21_V_per_m2": 11.7, "asymmetry": 0, "Vzz_axis": "along c", "contact_hyperfine_field_T": null}}}, "ground_state": {"method": "r²SCAN", "program": "dft", "energy_above_hull_meV_per_atom": 17, "magnetic_order": "ferromagnetic", "kind_of_order_is_decided_in_this_method": false}, "notes_on_the_results": {"notes": ["At Sn the calculation gives a contact hyperfine field of −0.9 T, counted as positive along the crystal's net spin moment.", "By Löwdin's projections, Sn's valence shell holds 1.27 s and 3.01 p electrons, of which the p orbital along the axis of Vzz holds 0.89 electrons, and the two across it 1.06 each on average. These counts move charge from anions to cations, so they compare only between sites with like neighbours, and to about 0.03 electron. In our tests an imbalance of under 0.2 electron followed the gradient poorly. In a few test crystals an s electron was worth about +3.6 mm/s of shift, and a p electron −0.4.", "The remaining notes are on the crystal's structure and ground state.", "The magnetic order is undecided, since the lowest states are too close to rank with confidence. DFT often gives a metal weak moments that the real one lacks, so this one's may not be real."]}, "run_times": {"this_property": ["r²SCAN single point with electric field gradients, 2 runs (20 atoms, spin-polarised): 92 s (288 k-points) and 2.9 min (600 k-points) on 16 vCPUs (Intel Xeon).", "r²SCAN single point (20 atoms, 288 k-points, spin-polarised): 52 s on 16 vCPUs (AMD EPYC).", "Together these used 84 vCPU-minutes."]}}